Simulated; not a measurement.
{"step": "Al(CH3)2Cl* → Al(CH3)Cl* + CH3*", "covered_by": "Cl*, 12 in the cell, or 8.2 a nm²", "face": "θ-CuAl₂(001)", "about": "Part of a network of reactions for the thermal atomic layer deposition of CuAl2 on itself. The slab was cut from the crystal at rev-vdW-DF2's lattice (a = 6.044, c = 4.870 Å), and is 7.1 Å thick, with its lowest 55% of atoms held and Al outermost. In rev-vdW-DF2 it had the lowest surface energy of 29 endings of 9 low-index faces that aren't polar, each in its smallest cell, at chemical potentials midway between those of the film's equilibria with its two neighbouring solids. In rev-vdW-DF2's tests of this slab with Cl, CO and an adatom, a finer k-mesh than the energies' moved an energy of adsorption by up to 0.07 eV (5.8%), a wider cell (where the site was the same) by 0.02 eV (1.8%), and more held layers by 0.10 eV (8.0%), where the percentages are of those energies' mean size. The film is taken to be this form of the crystal, though it may grow in another, or be amorphous.", "method": "Plane-wave PAW DFT in our DFT code. rev-vdW-DF2 made the structures and vibrations, from starts that learned potentials proposed, and r²SCAN+rVV10, optB88-vdW and RPBE are single points on those structures. optB88-vdW is close kin to rev-vdW-DF2, so their agreement shows little. RPBE has no dispersion, so it binds large fragments too weakly, to the slab and to each other. A star marks what is adsorbed. Energies are electronic, with no zero-point energy unless they say so. PET-MAD ran with D3 dispersion. The slab is Al64Cu24, with its lowest 48 atoms held, in a cell of 1.46 nm² by 25 Å, with a dipole correction. Its k-mesh is 3×3 for structures and 3×3 for energies, which are extrapolated from a Gaussian smearing of 0.2 eV. Each energy had a search for lower electronic states. rev-vdW-DF2's also tested for a magnet, and the other methods have spin only where it found one. In a bond or a structure the slab's atoms are marked (s) and the layer's (l), and z is from the slab's highest atom under the layer alone. Atoms count as bonded within 1.22 times the sum of their covalent radii plus 0.1 Å, and hollows of different stacking aren't told apart. Wavenumbers are with the slab held still, so by the reduced mass the stretch of a bond to one of its atoms is too low, by up to about half where that atom is much the lighter. The layer is held still too, so the stretch of a heavy atom's bond to one of its light atoms can be several times too low. The layer's copies are spectators, and whatever the equation names is added to them. Every structure has that same count, which stay whole on the slab but are arranged anew, and its energy is taken against the layer alone, as its own search arranged it, which needn't be the lowest way. What is added can squeeze the spectators into the rest of a small cell, which can cost more than on a wide face at this coverage. Only a metal atom that is added, bare or in a complex, may bond to spectators, and not if one of its ligands is their like. Any other bond to one counts as another species, and so as another step. Whether such a layer would form, or last at a process's temperature, isn't tested here. Each reactant and product is at its lowest found, in a cell of its own with the whole layer. But Al(CH3)2Cl* was sought by landing the free molecule, so a lower form may lie behind a barrier. A path may pass through such a form, and the values still count from the given one.", "the_layer_alone_in_rev-vdW-DF2": {"copies_by_their_bonds": {"Cl to 2 Al": 8, "Cl to 1 Al": 4}, "it_rebuilds_the_face": "It moves atoms of the slab by up to about 0.8 Å."}, "search": "The learned potential PET-MAD began 36 scans and 80 guesses with the bonds half made, tried tops in 112 further arrangements of the spectators, and refined the lowest. DFT tried 1 of its lowest paths, and a lower one may exist. Moves between sites, of the spectators too, are taken to be faster than the step.", "known_errors": ["Against 15 barriers of small molecules on Ru, Rh, Ir and NiAl, derived from measurements (three are those of functionals that match molecular beams, one of them RPBE), the mean absolute error was 0.41 eV (46% of the mean size) in rev-vdW-DF2, 0.50 (55%) in r²SCAN+rVV10, 0.35 (39%) in optB88-vdW and 0.16 (18%) in RPBE. On average rev-vdW-DF2 put the 7 from the gas 0.56 eV (77%) too low, the 5 splittings on the surface 0.29 eV (31%) too low and the 3 recombinations 0.28 eV (22%) too high. In rev-vdW-DF2, 29 differences between them of over 0.2 eV (0.87 on average) were 58% off, and 86% had the right sign. So rev-vdW-DF2 missed our pass mark (0.2 eV and 25%, with differences under 50% off and 85% right in sign). RPBE met it. Trends between faces are barely tested. No measured case had a halogen, a precursor or a large ligand, or was on Mo or a silicide.", "In all 26 whole reactions that were checked against tabulated enthalpies (of metal halides, carbonyls and RuO₄), all four methods put the way from the gaseous precursor to the film too far uphill, by a mean 1.6 to 1.9 eV a molecule (47% to 57% of the mean size). Their spread doesn't show this error, and how it's shared among the steps is unknown.", "That check is of clean faces. Among spectators only two values were checked, water's binding among O on Ru and CO's barrier to burning among O on Rh (with 0.44 of a layer, against the measured 0.5), and the mean absolute error was 0.18 eV (20% of the mean size) in rev-vdW-DF2, 0.33 (37%) in r²SCAN+rVV10, 0.18 (21%) in optB88-vdW and 0.27 (30%) in RPBE. These are too few for a pass.", "A lower arrangement may exist. A fragment that is no step's reactant has seldom had such a start.", "Of 161 random states and tops on covered faces, a search twice as long from another seed found one lower by over 0.1 eV for 29 (18%), by 1.12 eV at most, and only a higher one for 25. It found one for 1 of the 2 that had none.", "In 14 random cases with no spin in the narrower cells, VASP's r²SCAN+rVV10 gave the saddles' heights over their two ends within 0.008 eV of this program's on average (1.0% of their mean size), and 0.04 eV at worst."], "outcome": "On the lowest proposed path DFT couldn't converge this step's saddle, so the barrier is only an estimate, which may be too high or too low. The top is no stationary point: DFT relaxed it with its reacting coordinates held where PET-MAD's path was highest, and with springs on any other bond within the adsorbate that was about to part. Its distances from the slab were held too, as a first relaxation slid away from that point or was otherwise unsound. ", "top_above_the_reactants_eV": {"clean": {"rev-vdW-DF2": 0.34, "r²SCAN+rVV10": 0.31, "optB88-vdW": 0.4, "RPBE": 0.44}}, "top_above_the_free_molecule_eV": {"clean": {"rev-vdW-DF2": -0.98, "r²SCAN+rVV10": -1.14, "optB88-vdW": -0.99, "RPBE": -0.13}}, "in_rev-vdW-DF2": {"apart": {"Al(CH3)2Cl*": "it lies clear of the slab"}, "at_the_top": {"bonds_to_the_slab_Å": {"Al1–Cu(s)": [2.59], "Al1–Al(s)": [2.69, 2.87, 2.92, 3.02], "C6–Al(s)": [2.0], "Cl10–Al(s)": [2.34]}, "own_bonds_Å": {"Al1–C2": 1.96, "Al1–Cl10": 2.27}, "bader_charge_e": -0.46, "bader_charges_e": {"Al1": 1.71, "C2": -0.69, "C6": -0.79, "Cl10": -0.86}, "work_function_eV": {"the_layer_alone": 5.41, "with_it": 5.21}, "wavenumbers_cm-1": "35i 88 106 136 161 185 216 223 280 285 319 356 446 574 620 651 679 714 1174 1182 1369 1375 1400 1406 2939 2957 3023 3031 3040 3108", "to_the_nearest_spectators_Å": ["H7–Cl(l) 2.45", "H8–Cl(l) 2.57", "Cl10–Cl(l) 3.03"]}}, "notes": ["Al(CH3)2Cl* is bound differently on the clean face (Al to 2 Al; Cl to 1 Al), so the two faces' values are of unlike states.", "In RPBE the reactant lies above the free molecule at this structure, so barriers and rates from that state mean little there."], "doubts": ["Some of these results are doubtful; see the notes after them."], "notes_on_the_results": {"doubts": ["Al(CH3)2Cl*, with the layer, moves an atom of the slab by about 0.99 Å, so it doesn't simply lie on the face as that was cut.", "The top, with the layer, moves an atom of the slab by about 0.89 Å, so it doesn't simply lie on the face as that was cut."]}, "run_times": ["a search for a fragment's layers with the learned potential PET-MAD (108 atoms): 1,717 s on 16 vCPUs (AMD EPYC).", "anneals by molecular dynamics, and relaxations with a learned potential, and not DFT (100 atoms): 121 s on one shared H100.", "relaxations with a learned potential, and not DFT (100 atoms): 1 s on one shared H100.", "rev-vdW-DF2 relaxation of a slab in our DFT code, 5 runs (100 atoms): 139 to 369 s each on 16 vCPUs (AMD EPYC, Intel Xeon).", "rev-vdW-DF2 single point on a slab in our DFT code, with a search for lower electronic states, 4 runs (100 to 110 atoms): 91 to 635 s each on 16 vCPUs (AMD EPYC, Intel Xeon).", "a search for a fragment's poses with the learned potential PET-MAD (98 atoms): 1,244 s on 16 vCPUs (AMD EPYC).", "a search for a step's saddles with the learned potential PET-MAD, 2 runs (98 to 110 atoms): 958 to 3,028 s each on 16 vCPUs (AMD EPYC).", "a search for a fragment's poses among spectators with the learned potential PET-MAD (110 atoms): 692 s on 16 vCPUs (AMD EPYC).", "rev-vdW-DF2 search for a saddle and its ends in our DFT code, with the learned potential PET-MAD choosing the steps (110 atoms): 3,169 s on 16 vCPUs (AMD EPYC).", "r²SCAN+rVV10 single point on a slab in our DFT code, with a search for lower electronic states, 2 runs (100 to 110 atoms): 237 to 444 s each on 16 vCPUs (Intel Xeon).", "optB88-vdW single point on a slab in our DFT code, with a search for lower electronic states, 2 runs (100 to 110 atoms): 49 to 80 s each on 16 vCPUs (AMD EPYC, Intel Xeon).", "RPBE single point on a slab in our DFT code, with a search for lower electronic states, 2 runs (100 to 110 atoms): 34 to 144 s each on 16 vCPUs (AMD EPYC, Intel Xeon).", "rev-vdW-DF2 relaxation of a held top in our DFT code, with the learned potential PET-MAD choosing the steps (110 atoms): 162 s on 16 vCPUs (AMD EPYC).", "rev-vdW-DF2 force constants of an adsorbate by finite differences in our DFT code, 2 runs (110 atoms): 714 to 947 s each on 16 vCPUs (AMD EPYC)."]}